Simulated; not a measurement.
{"formula": "CsScO2", "space_group": "I-42d", "property": "effective masses", "method": {"name": "r²SCAN without spin–orbit coupling or phonons, as the bare bands' conductivity masses, averaged over each edge's carriers at 300 K", "program": "The DFT code and BoltzTraP2 26.3.1", "known_error": "In our tests against HSE06 with spin–orbit coupling, r²SCAN's mean masses were 8% off for the electrons of 12 semiconductors and 13% off for the holes of nine, which were mostly too light."}, "notes": ["A carrier's mass is the harmonic mean over directions.", "The distance to the next band is the least at one k-point, among the states within 0.1 eV of the edge.", "The remaining notes are on the crystal's structure and ground state.", "The gap in r²SCAN is typically 20 to 30% too narrow, by our tests."], "structure": {"cell": {"a": 6.155, "c": 8.75}, "sites": [["Cs", "4a", 0, 0, 0], ["Sc", "4b", 0, 0, 0.5], ["O", "8d", 0.403, 0.25, 0.125]], "relaxed_in": "r²SCAN", "starting_structure": "a calculated one from the Alexandria database"}, "values": {"electron_mass_mₑ": 0.41, "electron_masses_by_direction_mₑ": {"in the ab plane": 0.42, "along c": 0.4}, "electron_density_of_states_mass_mₑ": 0.41, "effective_density_of_conduction_states_at_300_K_per_cm3": 6.5e+18, "conduction_bottom_at": "Γ", "distance_to_the_next_conduction_band_eV": 0.68, "hole_mass_mₑ": 2.2, "hole_masses_by_direction_mₑ": {"in the ab plane": 2.0, "along c": 2.9}, "hole_density_of_states_mass_mₑ": 3.3, "effective_density_of_valence_states_at_300_K_per_cm3": 1.5e+20, "valence_top_at": "Γ", "distance_to_the_next_valence_band_eV": 0.0}, "ground_state": {"method": "r²SCAN", "program": "dft", "energy_above_hull_meV_per_atom": 0, "magnetic_order": "none"}, "notes_on_the_results": {"notes": ["Two bands meet at the valence top, to within 5 meV."]}, "run_times": {"this_property": ["r²SCAN single point with band energies, 4 runs (8 atoms, 75 k-points): from 7 s (bands at 19 k-points) to 17 s (bands at 112 k-points) on 4 vCPUs (AMD EPYC), summing to 44 s.", "r²SCAN single point with band energies, 2 runs (8 atoms, 75 k-points, bands at 320 k-points): 9 to 12 s each on 16 vCPUs (AMD EPYC).", "BoltzTraP2, band interpolation and Boltzmann transport (8 atoms, 4 bands, 217 irreducible k-points): 10 s on 4 vCPUs (AMD EPYC).", "Together these used 9.2 vCPU-minutes."]}}